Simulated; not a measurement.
{"formula": "Zr4NiGe", "space_group": "P4/mcc", "property": "plasma frequency and Fermi velocity", "method": {"name": "r²SCAN", "program": "The DFT code and BoltzTraP2 26.3.1", "known_error": "In our tests on 28 metals, its plasma frequencies missed the measured ones by 13% in the median and were mostly too high, most of all in the magnets Fe and FeSn, at 1.7 and 2.6 times the measured."}, "notes": ["BoltzTraP2 interpolated the bands from 576 irreducible k-points. The sums over the Fermi surface are at 300 K, without spin–orbit coupling. The plasma frequency is Drude's, unscreened. All electrons are taken to have one mean free path λ, which isn't calculated. Correlations that make electrons heavier are left out.", "These are the figures of the magnetic order that is given, and can change much with that order."], "caution": "The crystal's structure or ground state is in some doubt; see the notes after the results.", "values": {"plasma_frequency_eV": 2.7, "rms_fermi_velocity_1e5_m_per_s": 2.53, "resistivity_times_mean_free_path_1e-16_ohm_m2": 19.0, "lowest_plasma_frequency_eV": 2.25, "highest_plasma_frequency_eV": 3.43, "resistivity_times_mean_free_path_along_best_axis_1e-16_ohm_m2": 12.6, "resistivity_times_mean_free_path_along_worst_axis_1e-16_ohm_m2": 25.6, "spin_polarisation_of_current_percent": 5}, "structure": {"cell": {"a": 6.574, "c": 5.372}, "sites": [["Zr", "8m", 0.1529, 0.3333, 0], ["Ni", "2a", 0, 0, 0.25], ["Ge", "2c", 0.5, 0.5, 0.25]], "relaxed_in": "r²SCAN", "starting_structure": "a calculated one from the Alexandria database"}, "ground_state": {"method": "r²SCAN", "program": "dft", "energy_above_hull_meV_per_atom": 44, "magnetic_order": "ferromagnetic", "kind_of_order_is_decided_in_this_method": false}, "notes_on_the_results": {"notes": ["The plasma frequency is 2.25 eV in the ab plane and 3.43 along c, with a root mean square of 2.70.", "The resistivity times λ is 25.6 × 10⁻¹⁶ Ω m² in the ab plane and 12.6 along c, with a harmonic mean of 19.0.", "The mean plasma frequency is 1.96 eV for the majority spin and 1.86 eV for the minority spin, which add in squares. In these sums the two spins have 0.36 and 0.49 states per eV and atom, with root-mean-square velocities of 2.82 and 2.29 × 10⁵ m/s. With one relaxation time, the current's spin polarisation is 5%, in favour of the majority spin.", "The remaining notes are on the crystal's structure and ground state.", "DFT often gives a metal weak moments that the real one lacks, so this one's may not be real."]}, "run_times": {"this_property": ["r²SCAN single point with band energies, 7 runs (12 atoms, 384 k-points, spin-polarised): from 21 s (bands at 231 k-points) to 64 s (bands at 320 k-points) on 16 vCPUs, summing to 4.5 min.", "BoltzTraP2, band interpolation and Boltzmann transport, 4 runs (12 atoms): from 5 s (17 bands, 42 irreducible k-points) to 12 s (17 bands, 576 irreducible k-points) on 4 vCPUs, summing to 27 s.", "Together these used 74 vCPU-minutes."]}}